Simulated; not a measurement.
{"formula": "NiIrPt2", "space_group": "R3m", "property": "altermagnetism and spin splitting", "method": {"name": "r²SCAN", "program": "dft", "known_error": "Its classing of a given order agreed with a second analysis for all 137 antiferromagnets in our tests, so it is as sure as the calculated order and structure."}, "notes": ["The values leave out spin–orbit coupling.", "The remaining notes are on the crystal's structure and ground state.", "r²SCAN can give a metal moments that are too large, or that the real one lacks, and can choose the wrong order."], "structure": {"cell": {"a": 2.721, "c": 26.308}, "sites": [["Ni", "3a", 0, 0, 0], ["Ir", "3a", 0, 0, 0.2576], ["Pt", "3a", 0, 0, 0.5035], ["Pt", "3a", 0, 0, 0.7457]], "relaxed_in": "r²SCAN", "starting_structure": "a calculated one from the Alexandria database"}, "values": {"is_altermagnet": false, "largest_spin_moment_within_a_sphere_μB": 0.87}, "ground_state": {"method": "r²SCAN", "program": "dft", "energy_above_hull_meV_per_atom": 83, "magnetic_order": "antiferromagnetic"}, "notes_on_the_results": {"notes": ["In the calculated order, spins are parallel out to 8.16 Å, and opposed in all of the Ni–Ni pairs at 8.91 Å and in all at 9.32 Å. The real crystal's pattern can be another.", "It isn't an altermagnet, since a translation takes one spin's atoms to the other's, which makes the two spins' bands the same at every k-point. None of the orders that were searched is one."]}}